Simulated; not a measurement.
{"formula": "Mg5PdIn6", "space_group": "Immm", "property": "relaxed structure and formation energy", "method": {"name": "r²SCAN", "program": "dft", "known_error": "On alloys and other crystals with few anions or none in our tests, it missed measured formation enthalpies by 0.05 eV per atom and volumes by 1.5% on average. Its competing phases and elements may have used any of our builds. Put on one zero, their energies agreed within 0.13 meV per atom in nine of ten, but about one magnetic run in fifty ended in another state."}, "notes": ["A learned potential took the relaxation's first steps, and DFT finished it. No distortion of lower symmetry was looked for, except any that an order of spins or orbitals brings, so the crystal may be unstable against one.", "The hull is built from a list of measured and predicted phases of these elements, in the same method. Most of those were relaxed by a learned potential and then loosely by DFT, which in a few left the potential's cell as it was.", "In our tests the cohesive energies of 22 transition metals missed by 0.4 eV per atom on average, and a compound carries its elements' errors in proportion.", "The states at the Fermi level are averaged over about 0.1 eV.", "A label such as Mg1 counts that element's sites, in the structure's order.", "The formation energy is relative to hcp Mg, fcc Pd (ferromagnetic in r²SCAN, unlike the real metal; the moments lower that metal by about 10 meV per Pd atom) and tetragonal In.", "Our list of phases has no other structure of this formula, so none was compared."], "structure": {"cell": {"a": 4.465, "b": 8.68, "c": 13.347}, "sites": [["Mg", "2a", 0, 0, 0], ["Mg", "4i", 0, 0, 0.3457], ["Mg", "4j", 0.5, 0, 0.1672], ["Pd", "2d", 0.5, 0, 0.5], ["In", "4h", 0, 0.2482, 0.5], ["In", "8l", 0, 0.2541, 0.1631]], "relaxed_in": "r²SCAN", "before_relaxation": {"source": "a calculated one from the Alexandria database", "space_group": "Immm", "cell": {"a": 4.448, "b": 8.887, "c": 13.489}, "sites": [["Mg", "2a", 0, 0, 0], ["Mg", "4i", 0, 0, 0.3519], ["Mg", "4j", 0.5, 0, 0.1698], ["Pd", "2d", 0.5, 0, 0.5], ["In", "4h", 0, 0.2532, 0.5], ["In", "8l", 0, 0.2531, 0.1635]]}}, "values": {"formation_energy_eV_per_atom": -0.184, "energy_above_hull_meV_per_atom": 52, "cohesive_energy_eV_per_atom": 2.44, "band_gap_eV": 0.0, "states_at_fermi_level_per_eV_per_atom": 0.37, "unenhanced_sommerfeld_coefficient_mJ_per_K2_per_mol_of_atoms": 0.87, "density_g_per_cm3": 5.89, "volume_Å3_per_atom": 21.55, "magnetic_order": "none", "dimensions_of_bonding": 3, "is_polar": false, "nearest_neighbours_Å": {"Mg–In": 2.98, "Mg–Pd": 3.04, "Pd–In": 3.05}, "neighbours": {"Mg1": "8 In (4 at 3.10 and 4 at 3.12 Å) and 4 Mg at 3.16 Å [cuboctahedron]", "Mg2": "8 In (2 at 2.98, 4 at 3.09 and 2 at 3.29 Å), 2 Pd at 3.04 Å and 2 Mg at 3.27 Å [cuboctahedron]", "Mg3": "8 In (2 at 3.11, 2 at 3.12 and 4 at 3.14 Å) and 4 Mg (2 at 3.16 and 2 at 3.27 Å) [cuboctahedron]", "Pd": "4 Mg at 3.04 Å and 8 In (4 at 3.05 and 4 at 3.10 Å) [cuboctahedron]", "In1": "6 Mg (2 at 2.98 and 4 at 3.12 Å), 2 Pd at 3.10 Å and 4 In at 3.12 Å [cuboctahedron]", "In2": "1 Pd at 3.05 Å, 7 Mg at 3.09 to 3.29 Å and 4 In (2 at 3.12 and 2 at 3.22 Å) [cuboctahedron]"}, "lowest_mixture_of_other_formulas": [{"formula": "MgIn", "space_group": "P4/mmm", "share_of_atoms": 0.524, "formation_energy_eV_per_atom": -0.136, "structure_is_from": "the Materials Project"}, {"formula": "Mg5Pd2In4", "space_group": "Pbam", "share_of_atoms": 0.262, "formation_energy_eV_per_atom": -0.38, "structure_is_from": "Alexandria"}, {"formula": "MgPdIn4", "space_group": "I4/mcm", "share_of_atoms": 0.214, "formation_energy_eV_per_atom": -0.306, "structure_is_from": "Alexandria"}], "energy_above_that_mixture_meV_per_atom": 52}, "notes_on_the_results": {"notes": ["No moments survive from a start with parallel spins."]}, "run_times": {"relaxation_and_ground_state": ["The learned potential PET-MAD, first guess at the structure, which DFT may not use (12 atoms): 11 s on 4 vCPUs (Intel Xeon).", "r²SCAN single point, 3 runs (12 atoms): from 8 s (45 k-points, spin-polarised) to 15 s (135 k-points, spin-polarised, light settings) on 4 vCPUs (AMD EPYC), summing to 32 s.", "r²SCAN single point (12 atoms, 400 k-points): 12 s on 16 vCPUs (Intel Xeon).", "r²SCAN relaxation, 2 runs (12 atoms): 12 s (144 k-points, 6 steps) and 22 s (400 k-points, 8 steps) on 16 vCPUs (Intel Xeon).", "r²SCAN single point with band energies (12 atoms, 189 k-points, bands at 161 k-points): 25 s on 16 vCPUs (Intel Xeon).", "Together these used 22 vCPU-minutes."]}}